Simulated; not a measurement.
{"material": "amorphous As₂₉Ge₂₈Se₄₃", "nominal_atomic_percent": {"As": 29.0, "Ge": 28.0, "Se": 43.0}, "how_its_cells_were_made": "A learned potential (a NEP) cooled 6 melts of about 100 atoms (starting temperature 1200 K) at 0.7 K/ps, under 0.3 GPa, and another, PET-MAD, annealed them. VASP, in r²SCAN+rVV10 without spin, then relaxed each glass's atoms and volume at 0 K. The melts were cooled under a load, which was chosen to bring six trial glasses near their measured densities. So fast a quench leaves more disorder than a real glass has, and the composition may really crystallise or unmix.", "cell": "Number 1 of 6. One cell's values scatter about the glass's.", "atoms_in_the_cell": {"As": 28, "Ge": 27, "Se": 42}, "structure": {"method": "A learned potential's quench, last relaxed in r²SCAN+rVV10 by our DFT code.", "cubic_cell_side_angstrom": 13.971, "positions_angstrom": {"As": [[13.14, 11.07, 0.16], [9.59, 5.08, 7.12], [13.38, 2.86, 13.16], [1.67, 2.24, 12.49], [4.16, 6.29, 6.26], [12.77, 6.47, 7.06], [2.99, 13.61, 3.19], [6.83, 2.95, 10.14], [2.51, 3.15, 9.02], [6.01, 5.77, 7.79], [0.77, 7.95, 7.33], [7.2, 12.21, 9.5], [7.75, 6.28, 6.09], [1.48, 1.38, 4.19], [6.07, 3.31, 7.73], [6.0, 8.42, 1.18], [11.68, 10.03, 10.95], [0.5, 4.12, 1.0], [8.47, 2.88, 7.21], [10.35, 9.8, 6.76], [3.22, 1.97, 5.84], [4.78, 0.33, 4.78], [0.19, 6.99, 13.02], [8.05, 9.67, 0.56], [2.54, 7.25, 13.83], [6.92, 5.36, 10.96], [10.31, 0.84, 13.15], [10.5, 3.17, 0.02]], "Ge": [[2.03, 4.31, 11.14], [12.7, 0.63, 0.01], [1.15, 1.42, 10.17], [5.75, 1.84, 3.09], [2.23, 2.87, 2.34], [9.39, 10.78, 4.74], [13.82, 11.06, 6.63], [5.12, 10.47, 12.42], [7.07, 10.01, 4.44], [10.78, 8.3, 2.22], [2.38, 6.03, 8.09], [11.63, 8.1, 5.55], [4.83, 10.53, 1.75], [4.01, 4.21, 5.06], [13.77, 9.41, 12.3], [4.18, 13.47, 9.8], [11.41, 2.57, 2.28], [3.7, 5.81, 12.12], [8.1, 1.77, 2.13], [13.47, 8.88, 4.07], [6.59, 1.35, 12.23], [12.23, 13.39, 8.81], [3.32, 8.83, 12.14], [10.6, 0.42, 6.23], [8.26, 8.49, 7.12], [9.63, 6.29, 9.3], [2.23, 11.53, 4.28]], "Se": [[9.99, 13.09, 8.27], [1.01, 4.03, 7.41], [9.64, 2.52, 3.86], [10.57, 10.62, 2.68], [4.31, 7.45, 10.48], [1.73, 10.26, 11.17], [4.25, 0.71, 11.77], [4.92, 11.12, 10.05], [6.45, 7.93, 3.45], [0.28, 13.01, 13.16], [4.62, 12.16, 0.01], [11.02, 11.2, 12.96], [6.26, 3.87, 4.25], [6.19, 11.82, 3.19], [9.29, 5.35, 11.49], [12.71, 1.43, 10.01], [10.24, 6.88, 4.03], [12.88, 4.39, 2.75], [7.33, 9.57, 12.22], [2.75, 5.0, 3.23], [13.79, 11.31, 3.96], [8.91, 13.85, 0.9], [1.28, 7.64, 5.0], [8.28, 3.66, 0.69], [4.26, 2.12, 1.21], [1.96, 13.38, 9.07], [12.57, 0.5, 2.37], [8.99, 2.29, 9.49], [11.78, 7.32, 9.11], [7.73, 13.24, 11.54], [5.71, 4.8, 12.98], [0.26, 5.87, 10.86], [2.88, 9.74, 2.8], [5.91, 13.81, 8.2], [8.16, 8.17, 9.44], [13.14, 8.03, 1.87], [6.35, 9.86, 6.7], [9.46, 7.71, 0.34], [9.16, 13.13, 4.68], [13.25, 11.47, 9.75], [13.25, 13.59, 6.66], [2.4, 11.12, 6.58]]}}, "density": {"method": "The volume that VASP's r²SCAN+rVV10 gave after the learned potential's quench.", "known_error": "It was about 4% under the measured density in 32 chalcogenide glasses and films.", "g_per_cm3": 4.49}, "thermal_conductivity": {"method": "Calculated by the harmonic theory of Allen and Feldman, in r²SCAN+rVV10 without spin, by our plane-wave PAW DFT code. That relaxed the cell's atoms again at its volume, to 0.003 eV/Å, and found its force constants by perturbation theory, at 300 eV and Γ. They were interpolated to 4×4×4 wavevectors, with the long-ranged forces of the Born charges. A mode's diffusivity sums its couplings to the others by the heat flux, and we gave that sum's delta function a Gaussian's standard deviation of 0.45 meV, which is four spacings of the lower half of the modes. The modes have Bose–Einstein statistics, and the structure is frozen at every temperature. Anharmonicity, the long free paths of sound waves, any electrons' heat and a film's interfaces are left out.", "known_error": "It usually reads low, and it failed its check on changes. For about 35 chalcogenide glasses and films at room temperature, it gave a median of about 0.75 of the measured value, and 0.6 to 1.15 for eight in ten. Most bulk selenides read about 0.7, as did Ge₂Sb₂Te₅, the best-measured film, while one laboratory's films and two Te-rich glasses mostly read high. It followed the changes among bulk Ge–Ga–Se glasses, but among like tellurides it did worse than assuming none. Other temperatures are unchecked, and many such glasses soften or crystallise below 600 K.", "at_300_k_w_per_m_k": 0.158, "along_x_y_and_z_at_300_k_w_per_m_k": [0.188, 0.148, 0.138], "by_temperature_w_per_m_k": {"100 K": 0.14, "150 K": 0.15, "200 K": 0.155, "250 K": 0.157, "300 K": 0.158, "400 K": 0.16, "500 K": 0.16, "600 K": 0.161}}, "dielectric_response": {"method": "Perturbation theory in r²SCAN+rVV10 by our DFT code, on one shifted k-point, with the ions' part from the harmonic modes at Γ. One soft mode can dominate that part in a cell.", "known_error": "These weren't checked against measurements, and defect levels in a quenched cell's gap can inflate them. In 99 chalcogenide cells the electronic constant was a median 6% above that of a method in VASP, and the static one 9%. In this cell, the program warned that the k-points may be too few for this response.", "electronic_dielectric_constant": 8.89, "static_dielectric_constant": 11.6, "mean_born_charges_e": {"As": 0.28, "Ge": 1.97, "Se": -1.45}}, "run_times": ["r²SCAN+rVV10 relaxation, perturbation theory with a field and Allen–Feldman sums in our DFT code (97 atoms): 942 s on 16 vCPUs (AMD EPYC)."]}